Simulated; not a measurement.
{"formula": "Na2ZnGe2Se6", "space_group": "I4/mcm", "property": "relaxed structure and ground state", "method": {"name": "r²SCAN", "program": "dft", "in_general": "The crystal is relaxed with density functional theory in a plane-wave PAW code, using r²SCAN, a meta-GGA functional, with spin. DFT starts from a learned potential's guess (PET-MAD or PET-OMat) where that lies near the starting structure, and from the starting structure too where the guess goes far. A few collinear magnetic orders are tried wherever a moment survives, and the relaxation keeps the starting symmetry unless such an order lowers it. All this is at 0 K, for perfectly ordered crystals, without zero-point energy, spin–orbit coupling, a Hubbard U or long-range dispersion forces."}, "values": {"volume_Å3_per_atom": 26.51, "density_g_per_cm3": 4.16, "formation_energy_eV_per_atom": -0.736, "cohesive_energy_eV_per_atom": 3.15, "band_gap_eV": 1.73, "least_direct_gap_eV": 1.85, "magnetic_order": "none"}, "structure": {"cell": {"a": 7.866, "c": 18.854}, "sites": [["Na", "8f", 0, 0, 0.1208], ["Zn", "4b", 0, 0.5, 0.25], ["Ge", "8g", 0, 0.5, 0.0851], ["Se", "8h", 0.1613, 0.6613, 0], ["Se", "16l", 0.1659, 0.6659, 0.3383]], "relaxed_in": "r²SCAN", "starting_structure": "a measured one from the Crystallography Open Database", "before_relaxation": {"space_group": "I4/mcm", "cell": {"a": 7.757, "c": 18.734}, "sites": [["Na", "8f", 0, 0, 0.1171], ["Zn", "4b", 0, 0.5, 0.25], ["Ge", "8g", 0, 0.5, 0.0853], ["Se", "8h", 0.1623, 0.6623, 0], ["Se", "16l", 0.1683, 0.6683, 0.3386]]}}, "measured": ["Measured at an unlisted temperature: a = 7.757 Å and c = 18.734 Å (Zhou et al., Dalton Transactions, 2016; COD 7038847). The relaxed volume is 3.5% larger. In the measured cell, the relaxed fractional coordinates put every atom within 0.07 Å of its measured place."], "notes_on_the_results": {"notes": ["Relaxed Na₂ZnGe₂Se₆: space group I4/mcm, 22 atoms in the primitive cell, 26.51 Å³ per atom, 4.16 g/cm³", "Neighbours: Na has 8 Se (4 at 3.03 and 4 at 3.73 Å). Zn has 4 Se at 2.49 Å [ZnSe₄ tetrahedron, angles 96 to 117°]. Ge has 4 Se (2 at 2.34 and 2 at 2.41 Å) [GeSe₄ tetrahedron, angles 96 to 114°]. Se1 has 2 Ge at 2.41 Å (84° apart) and 4 Na at 3.73 Å. Se2 has 1 Ge at 2.34 Å, 1 Zn at 2.49 Å (Ge–Se–Zn 80°) and 2 Na at 3.03 Å. The shortest Zn–Ge distance is 3.11 Å, Ge–Ge 3.21 Å and Na–Ge 3.99 Å.", "Formation energy: −0.736 eV per atom, from bcc Na (space group Im-3m), hcp Zn (space group P6_3/mmc), Ge (space group Fd-3m) and trigonal Se (space group P3_121).", "Magnetism: no moments survive from a start with parallel spins.", "Band gap (r²SCAN): 1.73 eV, indirect, from a point near k = (0.24, 0.24, 0) to the zone-boundary point k = (0, 0, 1). The least direct gap is 1.85 eV, at the zone-boundary point k = (0, 0, 1). Here k is in the reciprocal axes of the conventional cell."]}, "run_times": {"this_calculation": ["r²SCAN single point, 2 runs (22 atoms): 14 s (75 k-points) and 16 s (16 k-points, spin-polarised) on 4 vCPUs (AMD EPYC).", "r²SCAN relaxation (22 atoms, 16 k-points, 5 steps): 15 s on 4 vCPUs (AMD EPYC).", "r²SCAN single point with band energies, 2 runs (22 atoms, 16 k-points): 6 s (bands at 17 k-points) and 10 s (bands at 41 k-points) on 16 vCPUs (AMD EPYC).", "Together these used 7.3 vCPU-minutes."]}}